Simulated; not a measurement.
{"formula": "CsClO3", "space_group": "R3m", "property": "band gap under pressure", "method": {"name": "r²SCAN, from cells of slightly less and more volume with the shape and atoms relaxed, at 0 K", "program": "dft", "known_error": "In our tests of r²SCAN on nine mostly stiff crystals without moments, the gap's dE/d ln V was on average 1.0 eV from the measured one and its dE/dP 7 meV per GPa, though a soft crystal's error per GPa can be many times that."}, "notes": ["The remaining notes are on the crystal's structure and ground state.", "The gap in r²SCAN is typically 20 to 30% too narrow, by our tests."], "values": {"gap_slope_with_pressure_meV_per_GPa": -78.8, "gap_slope_with_log_volume_eV": 1.38, "least_direct_gap_slope_with_log_volume_eV": 1.38, "hydrostatic_bulk_modulus_GPa": 17.5}, "structure": {"cell": {"a": 6.434, "c": 8.211}, "sites": [["Cs", "3a", 0, 0, 0], ["Cl", "3a", 0, 0, 0.4644], ["O", "9b", 0.1241, 0.8759, 0.3953]], "relaxed_in": "r²SCAN", "starting_structure": "a measured one from the Crystallography Open Database"}, "ground_state": {"method": "r²SCAN", "program": "dft", "energy_above_hull_meV_per_atom": 90, "band_gap_eV": 5.79, "magnetic_order": "none"}, "notes_on_the_results": {"notes": ["With 2% less and more volume (steps of 0.02 in ln V), and the shape and atoms relaxed, the pressure changes by +0.37 and −0.32 GPa, which is a bulk modulus of 17.5 GPa. Each 1% of volume changes a by 0.22% and c by 0.56%.", "The r²SCAN gap changes by −28 meV when squeezed and by +27 meV when stretched, so dE/d ln V is 1.38 eV and dE/dP is −78.8 meV per GPa.", "The gap stays direct, so the least direct gap has nearly the same slope."]}, "run_times": {"this_property": ["r²SCAN relaxation in a fixed cell, 5 runs (5 atoms, 500 k-points): from 13 s (3 steps) to 17 s (4 steps) on 4 vCPUs (AMD EPYC), summing to 72 s.", "r²SCAN single point with band energies, 3 runs (5 atoms, 108 k-points, bands at 43 k-points): 6 to 7 s each on 4 vCPUs (AMD EPYC), summing to 20 s.", "Together these used 6.1 vCPU-minutes."]}}